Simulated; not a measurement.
{"formula": "MgIr2Ge", "space_group": "Cmcm", "property": "Bader charges", "method": {"name": "r²SCAN, with Bader's analysis of the density", "program": "our DFT code", "known_error": "In our tests on over 100 crystals, our DFT code's and VASP's mean charges of an element differed by 0.01 e in the median, and by about 0.3 e at most, in perchlorates, where our DFT code's match a calculation with all the electrons."}, "notes": ["A Bader charge is not an oxidation state: in a salt it's usually smaller, and in an alloy it also counts how the atoms share the space.", "Our own script averages the atoms' charges, and gives any maximum of the density on a bond between two like atoms of a non-metal or metalloid to those atoms.", "Electrons between the atoms, as in an electride, count as an atom's unless the density has a maximum there.", "The values leave out spin–orbit coupling."], "structure": {"cell": {"a": 2.967, "b": 10.679, "c": 7.51}, "sites": [["Mg", "4c", 0, 0.0241, 0.25], ["Ir", "8f", 0, 0.3683, 0.0264], ["Ge", "4c", 0, 0.7587, 0.25]], "relaxed_in": "r²SCAN", "starting_structure": "a calculated one from the Alexandria database"}, "values": {"mean_charges_e": {"Mg": 1.63, "Ir": -1.04, "Ge": 0.44}, "mean_basin_volumes_Å3": {"Mg": 5.1, "Ir": 20.9, "Ge": 12.6}}, "ground_state": {"method": "r²SCAN", "program": "our DFT code", "energy_above_hull_meV_per_atom": 82, "magnetic_order": "none"}, "run_times": {"this_property": ["Our DFT code, r²SCAN single point with Bader charges (8 atoms, 864 k-points): 21 s on 4 vCPUs (AMD EPYC)."]}}